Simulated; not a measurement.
{"formula": "YScGaAl", "space_group": "F-43m", "property": "relaxed structure and formation energy", "method": {"name": "r²SCAN", "program": "dft", "known_error": "On alloys and other crystals with few anions or none in our tests, it missed measured formation enthalpies by 0.05 eV per atom and volumes by 1.5% on average. Its competing phases and elements may have used any of our builds. Put on one zero, their energies agreed within 0.13 meV per atom in nine of ten, but about one magnetic run in fifty ended in another state."}, "notes": ["A learned potential took the relaxation's first steps, and DFT finished it. No distortion of lower symmetry was looked for, except any that an order of spins or orbitals brings, so the crystal may be unstable against one.", "The hull is built from a list of measured and predicted phases of these elements, in the same method. Most of those were relaxed by a learned potential and then loosely by DFT, which in a few left the potential's cell as it was.", "In our tests the cohesive energies of 22 transition metals missed by 0.4 eV per atom on average, and a compound carries its elements' errors in proportion.", "The states at the Fermi level are averaged over about 0.1 eV.", "Our list of phases has no other structure of this formula, so none was compared."], "values": {"formation_energy_eV_per_atom": -0.509, "energy_above_hull_meV_per_atom": 127, "cohesive_energy_eV_per_atom": 4.15, "band_gap_eV": 0.0, "states_at_fermi_level_per_eV_per_atom": 0.41, "unenhanced_sommerfeld_coefficient_mJ_per_K2_per_mol_of_atoms": 0.97, "density_g_per_cm3": 4.55, "volume_Å3_per_atom": 21.02, "magnetic_order": "none", "dimensions_of_bonding": 3, "is_polar": false, "nearest_neighbours_Å": {"Sc–Ga": 3.01, "Y–Al": 3.01, "Y–Ga": 3.01}, "neighbours": {"Y": "4 Ga at 3.01 Å, 4 Al at 3.01 Å and 6 Sc at 3.48 Å", "Sc": "4 Ga at 3.01 Å, 4 Al at 3.01 Å and 6 Y at 3.48 Å", "Ga": "4 Y at 3.01 Å and 4 Sc at 3.01 Å", "Al": "4 Y at 3.01 Å and 4 Sc at 3.01 Å"}, "shortest_distances_of_other_pairs_Å": {"Ga–Al": 3.48}, "lowest_mixture_of_other_formulas": [{"formula": "Y2Sc3Ga4", "space_group": "P2_1/c", "share_of_atoms": 0.562, "formation_energy_eV_per_atom": -0.721, "structure_is_from": "Alexandria"}, {"formula": "YAl2", "space_group": "Fd-3m", "share_of_atoms": 0.188, "formation_energy_eV_per_atom": -0.581, "structure_is_from": "the Materials Project"}, {"formula": "Y2ScAl3", "space_group": "P6_3/mmc", "share_of_atoms": 0.188, "formation_energy_eV_per_atom": -0.486, "structure_is_from": "our own calculations"}, {"formula": "ScAl", "space_group": "Pbam", "share_of_atoms": 0.062, "formation_energy_eV_per_atom": -0.479, "structure_is_from": "OQMD"}], "energy_above_that_mixture_meV_per_atom": 127}, "structure": {"cell": {"a": 6.954}, "sites": [["Y", "4a", 0, 0, 0], ["Sc", "4b", 0.5, 0.5, 0.5], ["Ga", "4c", 0.25, 0.25, 0.25], ["Al", "4d", 0.75, 0.75, 0.75]], "relaxed_in": "r²SCAN", "before_relaxation": {"source": "a calculated one from the Alexandria database", "space_group": "F-43m", "cell": {"a": 6.983}, "sites": [["Y", "4a", 0, 0, 0], ["Sc", "4b", 0.5, 0.5, 0.5], ["Ga", "4c", 0.25, 0.25, 0.25], ["Al", "4d", 0.75, 0.75, 0.75]]}}, "notes_on_the_results": {"notes": ["The formation energy is relative to hcp Y (ferromagnetic in r²SCAN, unlike the real metal; the moments lower that metal by about 40 meV per Y atom), hcp Sc (ferromagnetic in r²SCAN, unlike the real metal; the moments lower that metal by about 40 meV per Sc atom), α-Ga and fcc Al.", "No lower state came from starting with parallel or opposed spins."]}, "run_times": {"relaxation_and_ground_state": ["The learned potential PET-MAD, first guess at the structure, which DFT may not use (4 atoms): 13 s on 4 vCPUs (AMD EPYC).", "r²SCAN single point, 9 runs: from 4 s (4 atoms, 7×7×7 k-mesh, spin-polarised, light settings) to 28 s (8 atoms, 256 k-points, spin-polarised, light settings) on 4 vCPUs (Intel Xeon), summing to 99 s.", "r²SCAN relaxation, 2 runs (4 atoms, 4 steps): 11 s (432 k-points) and 26 s (14×14×14 k-mesh) on 4 vCPUs (Intel Xeon).", "r²SCAN single point with band energies (4 atoms, 8×8×8 k-mesh, bands at 108 k-points): 11 s on 4 vCPUs (Intel Xeon).", "Together these used 11 vCPU-minutes."]}}